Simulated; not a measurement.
{"formula": "Na3RhCl6", "space_group": "P-31c", "property": "infrared spectrum", "method": {"name": "r²SCAN, from the harmonic vibrations at Γ and the Born charges", "program": "dft", "known_error": "In our tests of r²SCAN on 200 measured infrared and Raman lines of 41 crystals, half of the frequencies were within 1.6% and nine in ten within 7%, soft ones worst, but no intensity was compared with a measurement."}, "notes": ["By symmetry, the optical modes are 4A1g + 10Eg, seen in Raman spectra alone; 5A2u + 9Eu, seen in infrared spectra alone; and 4A1u + 6A2g, seen in neither.", "Only a few kinds of bond are examined in naming a mode's motion, so it may also stretch others.", "The lines are at their harmonic, transverse frequencies. Stability away from Γ wasn't calculated. Intensities are areas, averaged over directions and for a mole of the formula as it's written. A relative one has the largest as 100, and is null where symmetry forbids the line. Brackets give the direction of the field that is absorbed. Only the main shares of the kinetic energy are given.", "The remaining notes are on the crystal's structure and ground state.", "In our tests on compounds of Rh, Ir, Pd, Pt or Au with oxygen or a halogen, the gap in r²SCAN was typically 30 to 50% narrower than HSE06's, which may itself be too wide."], "structure": {"cell": {"a": 6.807, "c": 11.957}, "sites": [["Na", "2a", 0, 0, 0.25], ["Na", "4f", "1/3", "2/3", 0.5414], ["Rh", "2c", "1/3", "2/3", 0.25], ["Cl", "12i", 0.0573, 0.3801, 0.1343]], "relaxed_in": "r²SCAN", "starting_structure": "a calculated one from the Open Quantum Materials Database"}, "values": {"infrared_active_lines": 14, "strongest_line_cm-1": 304, "its_intensity_km_per_mol": 319, "total_intensity_km_per_mol": 1032, "highest_polar_longitudinal_frequency_cm-1": 325, "lines": [{"frequency_cm-1": 37, "symmetry": "A2g", "relative_intensity": null, "raman_active": false, "kinetic_energy": "Cl 72%, Rh 15%"}, {"frequency_cm-1": 49, "symmetry": "Eg", "relative_intensity": null, "raman_active": true, "kinetic_energy": "Cl 59%, Rh 33%", "motion": "shifts RhCl₆ groups"}, {"frequency_cm-1": 64, "symmetry": "A2u (∥ c)", "relative_intensity": 7, "raman_active": false, "kinetic_energy": "Cl 73%, Na 24%", "motion": "turns RhCl₆ groups"}, {"frequency_cm-1": 66, "symmetry": "Eu (⊥ c)", "relative_intensity": 4, "raman_active": false, "kinetic_energy": "Cl 79%, Na 21%", "motion": "turns RhCl₆ groups"}, {"frequency_cm-1": 91, "symmetry": "A2g", "relative_intensity": null, "raman_active": false, "kinetic_energy": "Cl 52%, Na 37%"}, {"frequency_cm-1": 98, "symmetry": "Eg", "relative_intensity": null, "raman_active": true, "kinetic_energy": "Cl 93%", "motion": "turns RhCl₆ groups"}, {"frequency_cm-1": 113, "symmetry": "A1g", "relative_intensity": null, "raman_active": true, "kinetic_energy": "Na 52%, Cl 48%"}, {"frequency_cm-1": 124, "symmetry": "Eg", "relative_intensity": null, "raman_active": true, "kinetic_energy": "Na 54%, Cl 45%"}, {"frequency_cm-1": 129, "symmetry": "A2g", "relative_intensity": null, "raman_active": false, "kinetic_energy": "Na 66%, Cl 18%, Rh 16%"}, {"frequency_cm-1": 137, "symmetry": "Eu (⊥ c)", "relative_intensity": 17, "raman_active": false, "kinetic_energy": "Na 60%, Cl 36%"}, {"frequency_cm-1": 138, "symmetry": "Eg", "relative_intensity": null, "raman_active": true, "kinetic_energy": "Na 54%, Cl 46%"}, {"frequency_cm-1": 139, "symmetry": "Eu (⊥ c)", "relative_intensity": 14, "raman_active": false, "kinetic_energy": "Na 50%, Cl 40%"}, {"frequency_cm-1": 143, "symmetry": "A1u", "relative_intensity": null, "raman_active": false, "kinetic_energy": "Cl 78%, Na 22%", "motion": "bends RhCl₆ groups"}, {"frequency_cm-1": 146, "symmetry": "A2u (∥ c)", "relative_intensity": 0, "raman_active": false, "kinetic_energy": "Na 73%, Cl 21%"}, {"frequency_cm-1": 151, "symmetry": "A1u", "relative_intensity": null, "raman_active": false, "kinetic_energy": "Cl 69%, Na 31%", "motion": "bends RhCl₆ groups"}, {"frequency_cm-1": 154, "symmetry": "Eu (⊥ c)", "relative_intensity": 2, "raman_active": false, "kinetic_energy": "Cl 76%, Na 24%", "motion": "bends RhCl₆ groups"}, {"frequency_cm-1": 161, "symmetry": "Eg", "relative_intensity": null, "raman_active": true, "kinetic_energy": "Cl 69%, Na 21%", "motion": "bends RhCl₆ groups"}, {"frequency_cm-1": 162, "symmetry": "A2g", "relative_intensity": null, "raman_active": false, "kinetic_energy": "Na 62%, Cl 30%"}, {"frequency_cm-1": 164, "symmetry": "A2u (∥ c)", "relative_intensity": 59, "raman_active": false, "kinetic_energy": "Na 70%, Cl 23%"}, {"frequency_cm-1": 167, "symmetry": "A1g", "relative_intensity": null, "raman_active": true, "kinetic_energy": "Cl 59%, Na 41%", "motion": "bends RhCl₆ groups"}, {"frequency_cm-1": 171, "symmetry": "Eu (⊥ c)", "relative_intensity": 61, "raman_active": false, "kinetic_energy": "Na 73%, Cl 21%"}, {"frequency_cm-1": 174, "symmetry": "Eg", "relative_intensity": null, "raman_active": true, "kinetic_energy": "Na 90%"}, {"frequency_cm-1": 180, "symmetry": "Eu (⊥ c)", "relative_intensity": 2, "raman_active": false, "kinetic_energy": "Cl 75%, Na 23%", "motion": "bends RhCl₆ groups"}, {"frequency_cm-1": 191, "symmetry": "Eg", "relative_intensity": null, "raman_active": true, "kinetic_energy": "Cl 62%, Na 38%"}, {"frequency_cm-1": 198, "symmetry": "A1g", "relative_intensity": null, "raman_active": true, "kinetic_energy": "Cl 94%", "motion": "bends RhCl₆ groups"}, {"frequency_cm-1": 205, "symmetry": "A2u (∥ c)", "relative_intensity": 7, "raman_active": false, "kinetic_energy": "Cl 78%", "motion": "bends RhCl₆ groups"}, {"frequency_cm-1": 207, "symmetry": "A2g", "relative_intensity": null, "raman_active": false, "kinetic_energy": "Cl 75%, Na 20%", "motion": "bends RhCl₆ groups"}, {"frequency_cm-1": 216, "symmetry": "Eu (⊥ c)", "relative_intensity": 12, "raman_active": false, "kinetic_energy": "Cl 69%, Na 27%", "motion": "bends RhCl₆ groups"}, {"frequency_cm-1": 221, "symmetry": "A1u", "relative_intensity": null, "raman_active": false, "kinetic_energy": "Cl 54%, Na 46%"}, {"frequency_cm-1": 224, "symmetry": "Eg", "relative_intensity": null, "raman_active": true, "kinetic_energy": "Cl 70%, Na 26%", "motion": "bends RhCl₆ groups"}, {"frequency_cm-1": 280, "symmetry": "Eg", "relative_intensity": null, "raman_active": true, "kinetic_energy": "Cl 98%", "motion": "stretches Rh–Cl antisymmetrically"}, {"frequency_cm-1": 280, "symmetry": "Eu (⊥ c)", "relative_intensity": 0, "raman_active": false, "kinetic_energy": "Cl 98%", "motion": "stretches Rh–Cl antisymmetrically"}, {"frequency_cm-1": 302, "symmetry": "Eg", "relative_intensity": null, "raman_active": true, "kinetic_energy": "Cl 51%, Rh 49%", "motion": "stretches Rh–Cl antisymmetrically"}, {"frequency_cm-1": 302, "symmetry": "A1u", "relative_intensity": null, "raman_active": false, "kinetic_energy": "Cl 98%", "motion": "stretches Rh–Cl symmetrically"}, {"frequency_cm-1": 302, "symmetry": "A1g", "relative_intensity": null, "raman_active": true, "kinetic_energy": "Cl 99%", "motion": "stretches Rh–Cl symmetrically"}, {"frequency_cm-1": 304, "symmetry": "Eu (⊥ c)", "relative_intensity": 100, "raman_active": false, "kinetic_energy": "Cl 51%, Rh 49%", "motion": "stretches Rh–Cl antisymmetrically"}, {"frequency_cm-1": 305, "symmetry": "A2u (∥ c)", "relative_intensity": 38, "raman_active": false, "kinetic_energy": "Rh 50%, Cl 49%", "motion": "stretches Rh–Cl antisymmetrically"}, {"frequency_cm-1": 323, "symmetry": "A2g", "relative_intensity": null, "raman_active": false, "kinetic_energy": "Cl 54%, Rh 45%", "motion": "stretches Rh–Cl antisymmetrically"}]}, "ground_state": {"method": "r²SCAN", "program": "dft", "energy_above_hull_meV_per_atom": 11, "magnetic_order": "none"}, "notes_on_the_results": {"notes": ["The Born charges, as means over directions and each element's atoms, are 1.13 for Na, 1.55 for Rh and −0.83 for Cl. A line's dipole needn't follow from the mean Born charges, since their principal values run from 0.67 to 1.38 for Na and from −1.51 to −0.44 for Cl."]}, "run_times": {"this_property": ["r²SCAN DFPT Γ-point phonons, permittivity and Born charges with their ground state (20 atoms, 48 k-points, further k-points of its own for the field's response): 1.9 min on 16 vCPUs (Intel Xeon)."]}}